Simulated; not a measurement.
{"formula": "ZrGeF6", "space_group": "Fm-3m", "property": "surface energy and band edges", "of": {"face": "(1 0 0)", "termination": "F, with ZrGeF4 at 2.02 Å beneath it as cut"}, "method": {"name": "r²SCAN on a slab", "program": "dft"}, "notes": ["The cut breaks 5.5 Ge–F (2.24 Å) bonds per nm², for the two new faces together.", "The slab is bare and stoichiometric. A learned potential (PET-OMat) chose its cut and starting positions, from which r²SCAN relaxed it, with its middle held.", "The remaining notes are on the crystal's structure and ground state.", "The gap of a halide in r²SCAN is typically 25 to 35% too narrow, by our tests."], "caution": "The crystal's structure or ground state is in some doubt; see the notes after the results.", "structure": {"cell": {"a": 8.504}, "sites": [["Zr", "4a", 0, 0, 0], ["Ge", "4b", 0.5, 0.5, 0.5], ["F", "24e", 0.2371, 0, 0]], "relaxed_in": "r²SCAN", "starting_structure": "a calculated one from the Alexandria database", "slab": {"atoms": 40, "thickness_A": 21.3, "surface_cell": {"a": 6.01, "b": 6.01, "gamma": 90.0}}}, "values": {"surface_energy_J_per_m2": null, "ionisation_energy_eV": null, "electron_affinity_eV": null}, "ground_state": {"method": "r²SCAN", "program": "dft", "energy_above_hull_meV_per_atom": 119, "magnetic_order": "none"}, "notes_on_the_results": {"notes": ["The relaxed slab lies lower in energy than the crystal, so it has found another structure. So its figures are unreliable, and none is given as a value.", "The remaining notes are on the crystal's structure and ground state.", "Another structure of this formula, one built by analogy with a form of ZrSnF₆, in space group P2/c, lies 106 meV per atom below the crystal."], "on_the_method": {"known_error": "None applies, since it gives no value."}}, "run_times": {"this_property": ["The learned potential PET-OMat, first guess at the structure, which DFT may not use (8 atoms): 9 s on 4 vCPUs (AMD EPYC).", "The learned potential PET-OMat, screening and relaxations of candidate slabs, 3 runs (at most 128 atoms): from 74 s (1 face) to 4.6 min (7 faces) on 16 vCPUs, summing to 7.6 min.", "r²SCAN relaxation in a fixed cell, 5 runs (cell with vacuum): from 13 s (24 atoms, 9 k-points, 5 steps) to 52 s (48 atoms, 6 k-points, 8 steps) on 16 vCPUs, summing to 2.4 min.", "r²SCAN single point, 5 runs: from 13 s (8 atoms, 96 k-points) to 76 s (40 atoms, 16 k-points, cell with vacuum) on 4 vCPUs (Intel Xeon), summing to 2.6 min.", "r²SCAN single point, 3 runs (cell with vacuum): from 22 s (48 atoms, 9 k-points) to 34 s (72 atoms, 9 k-points) on 16 vCPUs (Intel Xeon), summing to 82 s.", "r²SCAN single point with band energies, 2 runs (cell with vacuum): 24 s (40 atoms, 16 k-points, bands at 10 k-points) and 3.1 min (72 atoms, 9 k-points, bands at 15 k-points) on 16 vCPUs (Intel Xeon).", "r²SCAN single point with band energies, 2 runs (8 atoms, bands at 1 k-point): 5 s (3×3×3 k-mesh) and 8 s (4×4×4 k-mesh) on 4 vCPUs (Intel Xeon).", "HSE06 single point with band energies (8 atoms, 3×3×3 k-mesh, bands at 1 k-point): 8 s on 16 vCPUs (Intel Xeon).", "Together these used 4.2 vCPU-hours.", "These runs were for 3 cuts of its faces together."]}}